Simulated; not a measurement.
{"formula": "PuRhH3", "space_group": "Pm-3m", "property": "magnetic ground state among collinear orders", "method": {"name": "r²SCAN", "program": "dft", "known_error": "On compounds of Ce, Yb and the actinides in our tests, it told rightly whether a magnet has a net moment or is an antiferromagnet in 29 of 41, and gave moments to 30 of 43 that have no magnetic order."}, "notes": ["The moments are spins alone, and a site's is that within a sphere whose radius is about 0.4 of its atom's shortest bond.", "The values with spin–orbit coupling rest on a further run, with no atom moved and the spins started along c. All the others leave it out. A small change in an actinide's spin doesn't show that the coupling matters little.", "The polarisation is averaged over about 0.1 eV.", "A partly filled 5f shell has several states in r²SCAN, and a calculation can end in one that is up to 0.1 eV per atom above the lowest, with another gap and another ranking of the magnetic orders. In our tests, r²SCAN's volumes for metals with moments on plutonium ran from 6% too small to 10% too large.", "The moments on plutonium are the spins alone, without the orbital moment, which opposes the spin and is usually as large or larger. The real moments on plutonium, and their order, may be quite different, and in many such metals they vanish. With five 5f electrons plutonium's real moment is about 1 μB at most, and with six it is zero, so a larger spin here doesn't mean a larger real moment.", "DFT can miss strong correlation in the 5f bands of plutonium, so the real states at the Fermi level may be quite different.", "r²SCAN can give a metal moments that are too large, or that the real one lacks, and can choose the wrong order."], "caution": "Some of these results are doubtful; see the notes after them.", "values": {"magnetic_order": "ferromagnetic", "kind_of_order_is_decided_in_this_method": false, "net_moment_μB_per_formula_unit": 5.66, "magnetisation_T": 1.29, "site_moments_μB": {"Pu": 4.87, "Rh": 0.03}, "spin_polarisation_at_fermi_level_percent": 74, "with_spin_orbit": {"sizes_of_spin_moments_μB": {"Pu": 4.65}, "net_spin_moment_μB_per_formula_unit": 5.39}, "without_it_on_the_same_k_points": {"sizes_of_spin_moments_μB": {"Pu": 4.86}, "net_spin_moment_μB_per_formula_unit": 5.55}, "list_of_orders_from_another_structure_or_filling": [{"order": "spins opposed in 2/3 of the Pu–Pu pairs at 3.71 Å", "energy_meV_per_magnetic_atom": -37}, {"order": "spins opposed in 1/3 of the Pu–Pu pairs at 3.71 Å", "energy_meV_per_magnetic_atom": -24}, {"order": "parallel spins", "energy_meV_per_magnetic_atom": 0}, {"order": "spins opposed in all of the Pu–Pu pairs at 3.71 Å", "energy_meV_per_magnetic_atom": 76}]}, "structure": {"cell": {"a": 3.714}, "sites": [["Pu", "1a", 0, 0, 0], ["Rh", "1b", 0.5, 0.5, 0.5], ["H", "3c", 0, 0.5, 0.5]], "relaxed_in": "r²SCAN", "starting_structure": "a calculated one from the Alexandria database"}, "ground_state": {"method": "r²SCAN", "program": "dft", "energy_above_hull_meV_per_atom": 14}, "notes_on_the_results": {"notes": ["By their coarse meshes of k-points, the list's energies can be several meV off.", "The magnetic order is undecided, since an order that lay near or below parallel spins in rougher runs has no final run on this structure. The values are for the lowest that has one.", "This is the lowest state found from four collinear starts. The list's distances and energies, per Pu, are from rougher runs with fewer k-points, on the structure to which parallel spins first relaxed. With the two compared states relaxed and with the full k-points, the best other state lies 71 meV per Pu higher.", "Parallel spins gain 114 meV per Pu by a distortion that changes the crystal's symmetry, to which an opposed order led. Much of that gain may come from another filling of the f orbitals, and not from the atoms' moves.", "A distortion to a lower symmetry strains the crystal by up to 0.2%, which is averaged out in the structure that is given.", "Another order, which lay 24 meV per Pu below parallel spins in the rougher runs, has no final run on this state's structure. So their lead may be smaller.", "The list is from before parallel spins gained 114 meV per Pu, so its differences hold much of that gain, and aren't couplings of the spins."]}}